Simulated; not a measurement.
{"formula": "CuGaTe2", "space_group": "I-42d", "property": "the elastic constants, and the bulk, shear and Young's moduli", "method": {"name": "small strains, starting from the crystal as relaxed in PBE+D3", "program": "our DFT code", "run_in": "PBE+D3", "as_run": ["Our DFT code strained the relaxed crystal, in PBE+D3."], "in_general": "The cell is strained slightly along each independent direction, its atoms are relaxed, and the elastic constants are read from the stresses, in the ground state's own method and magnetic order. The moduli are Hill's means for a dense polycrystal at 0 K. They say how a perfect crystal gives at first, and nothing of when it yields or breaks. Our DFT code, VASP or ABINIT gives the forces and stresses, and our own scripts fit the constants to them. Outside our DFT code they also relax the atoms, and they correct VASP's stress for its cutoff."}, "notes": ["Our DFT code strained the relaxed crystal, in PBE+D3."], "structure": {"cell": {"a": 6.005, "c": 11.982}, "sites": [["Cu", "4a", 0, 0, 0], ["Ga", "4b", 0, 0, 0.5], ["Te", "8d", 0.2366, 0.25, 0.125]], "relaxed_in": "PBE+D3", "starting_structure": "a calculated one from the Materials Project"}, "values": {"bulk_modulus_in_GPa": 55, "shear_modulus_in_GPa": 26, "Young's_modulus_in_GPa": 66}, "notes_on_the_results": {"notes": ["Elastic constants in GPa (atoms relaxed under strains of about 1%, x along a and y in the plane of a and b): C₁₁ = 76.4, C₁₂ = 44.3, C₁₃ = 43.9, C₃₃ = 75.8, C₄₄ = 34.6, C₆₆ = 35.2.", "A polycrystal, by Hill's mean: bulk modulus 54.7 GPa, shear modulus 25.5 GPa, Young's modulus 66.3 GPa, Poisson's ratio 0.30."]}, "run_times": {"this_calculation": ["Our DFT code, PBE+D3 relaxation in a fixed cell for the elastic constants, 4 runs (8 atoms, 11×11×11 k-mesh): from 54 s (5 steps) to 2.4 min (6 steps) on 16 vCPUs, summing to 6.7 min."]}}